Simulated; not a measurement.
{"formula": "TiMnGa2", "space_group": "P4/mmm", "property": "optical response and colour of a metal", "method": {"name": "r²SCAN", "program": "dft", "known_error": "In our tests on 21 metals, its reflectance near 633 nm missed the measured one by 4 percentage points in the median, but by 19 to 28 in copper, TiN and AuAl₂, and in an earlier test by 38 in VN."}, "notes": ["The spectrum is that of independent particles, without local fields or spin–orbit coupling. The free electrons' damping isn't calculated, but taken as 0.1 eV. The transitions between bands are smeared by 0.1 eV, and their lifetimes, which would smooth peaks and dips, are left out.", "A reflectance is a flat surface's at normal incidence, and the colour is that of its mirror reflection in daylight. They and ε are means over polarisations. The film is free-standing and has that mean ε, and the sunlight is AM1.5G. The sphere is far smaller than the wavelength, and a value for a range is a mean over photon energy.", "These are the figures of the magnetic order that is given, and can change much with that order. The plasma energy and colour can be far off if the moments are false.", "The lowest plasmon is taken as the first energy at which ε₁ rises through zero with an ε₂ under 2, or under 5 if that zero is sharp. The strongest peak of energy loss can lie far higher. Over 8 eV ε₁ often grazes zero, so the plasmon can be many eV wide, and another zero could have counted. Its energy hasn't been tested against measurement.", "The remaining notes are on the crystal's structure and ground state.", "r²SCAN can give a metal moments that are too large, or that the real one lacks, and can choose the wrong order."], "values": {"unscreened_plasma_energy_of_free_electrons_eV": 5.04, "least_unscreened_plasma_energy_over_polarisations_eV": 4.75, "polarisation_of_plasmon_and_onset": "none, as they are those of the mean ε", "lowest_plasmon_eV": 15.83, "interband_onset_eV": null, "reflectance_percent": {"450 nm": 45, "550 nm": 47, "633 nm": 50, "650 nm": 50}, "permittivity_at_633_nm": {"ε1": 1.4, "ε2": 17}, "interband_ε2": {"0.5 eV": 24, "0.75 eV": 38, "1 eV": 28, "1.25 eV": 21, "1.5 eV": 18, "2 eV": 17, "3 eV": 13, "5 eV": 12}, "colour_CIELAB": {"L*": 75, "a*": 1, "b*": 3, "C*": 3}, "sunlight_absorbed_by_an_opaque_piece_percent": 45, "daylight_through_a_10_nm_film_percent": 29, "width_of_hyperbolic_range_eV": 0.0, "absorption_of_a_small_sphere_in_water_um2_per_um3": {"400 to 700 nm": 15, "700 to 1350 nm": 6.5}, "mean_interband_ε2_from_800_to_2500_nm": 27}, "structure": {"cell": {"a": 3.909, "c": 3.9}, "sites": [["Ti", "1a", 0, 0, 0], ["Mn", "1c", 0.5, 0.5, 0], ["Ga", "2e", 0, 0.5, 0.5]], "relaxed_in": "r²SCAN", "starting_structure": "a calculated one from the Alexandria database"}, "ground_state": {"method": "r²SCAN", "program": "dft", "energy_above_hull_meV_per_atom": 0, "magnetic_order": "ferromagnetic"}, "notes_on_the_results": {"notes": ["The free electrons' plasma energy is 5.04 eV (5.2 across c and 4.7 along c). The mean ε₁ first rises through zero at 1.54 eV, but with an ε₂ of 19 that is too damped to count as a plasmon. The lowest zero that is sharp, or has little loss, is the plasmon at 15.83 eV.", "Up to 8 eV, the mean ε₂ of the transitions between bands has a local peak of 38 at 0.8 eV. It is already over 1 at 0.3 eV, the lowest energy that is looked at, so no onset is given. A clear window, in which it stays under 1 just above the plasmon, is looked for only where the plasmon lies under 5 eV.", "At 633 nm, depending on the polarisation, it reflects 52% across c and 45% along c, a contrast of 7 points.", "The absorption of a small sphere of it in water has no strong, clear peak between 0.5 and 5 eV, but rises to 42 μm² per μm³ by 5 eV. The sphere's plasmon needs ε₁ near −3.5 and a small ε₂.", "From 4.57 eV to 5.25 eV, ε₁ is negative for one polarisation and positive for another, and that is the widest of several such stretches. But to count as hyperbolic it has to be larger in size than ε₂ in both, and no such range is 0.05 eV wide. Within that stretch it comes nearest at 4.71 eV, where ε is 0.51 + 12i across c and −0.44 + 9.2i along c."]}, "run_times": {"this_property": ["r²SCAN single point with independent-particle optics (4 atoms, 3,528 k-points, 1,764-point k-mesh for the optics, 59 bands, k·p interpolation between the k-points, spin-polarised): 1.8 min on 4 vCPUs (AMD EPYC)."]}}